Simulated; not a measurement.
{"formula": "CaLaPd4In2", "space_group": "P-6m2", "property": "plasma frequency and Fermi velocity", "method": {"name": "r²SCAN", "program": "The DFT code and BoltzTraP2 26.3.1", "known_error": "In our tests on 28 metals, its plasma frequencies missed the measured ones by 13% in the median and were mostly too high, most of all in the magnets Fe and FeSn, at 1.7 and 2.6 times the measured."}, "notes": ["BoltzTraP2 interpolated the bands from 264 irreducible k-points. The sums over the Fermi surface are at 300 K, without spin–orbit coupling. The plasma frequency is Drude's, unscreened. All electrons are taken to have one mean free path λ, which isn't calculated. Correlations that make electrons heavier are left out."], "values": {"plasma_frequency_eV": 4.9, "rms_fermi_velocity_1e5_m_per_s": 6.44, "resistivity_times_mean_free_path_1e-16_ohm_m2": 13.8, "lowest_plasma_frequency_eV": 3.9, "highest_plasma_frequency_eV": 5.34, "resistivity_times_mean_free_path_along_best_axis_1e-16_ohm_m2": 11.8, "resistivity_times_mean_free_path_along_worst_axis_1e-16_ohm_m2": 20.3}, "structure": {"cell": {"a": 4.627, "c": 9.221}, "sites": [["Ca", "1a", 0, 0, 0], ["La", "1d", "1/3", "2/3", 0.5], ["Pd", "2g", 0, 0, 0.3253], ["Pd", "2h", "1/3", "2/3", 0.1702], ["In", "2i", "2/3", "1/3", 0.2389]], "relaxed_in": "r²SCAN", "starting_structure": "a calculated one from the Open Quantum Materials Database"}, "ground_state": {"method": "r²SCAN", "program": "dft", "energy_above_hull_meV_per_atom": 14, "magnetic_order": "none"}, "notes_on_the_results": {"notes": ["The plasma frequency is 5.34 eV in the ab plane and 3.90 along c, with a root mean square of 4.90. On their own k-mesh, these sums have 0.47 states per eV and atom at the Fermi level.", "The resistivity times λ is 11.8 × 10⁻¹⁶ Ω m² in the ab plane and 20.3 along c, with a harmonic mean of 13.8."]}, "run_times": {"this_property": ["r²SCAN single point with band energies, 2 runs (8 atoms, 405 k-points): 18 s (bands at 42 k-points) and 26 s (bands at 96 k-points) on 4 vCPUs (AMD EPYC).", "r²SCAN single point with band energies, 3 runs (8 atoms, 405 k-points): from 17 s (bands at 264 k-points) to 23 s (bands at 320 k-points) on 16 vCPUs (AMD EPYC), summing to 63 s.", "BoltzTraP2, band interpolation and Boltzmann transport, 3 runs (8 atoms, 5 bands): from 8 s (42 irreducible k-points) to 9 s (96 irreducible k-points) on 4 vCPUs, summing to 25 s.", "Together these used 21 vCPU-minutes."]}}